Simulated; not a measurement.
{"formula": "Cu2HgSiSe2S2", "space_group": "Fmm2", "property": "point defect", "of": {"defect": "interstitial H"}, "method": {"name": "HSE06 supercell at one k-point, with the atoms held where r²SCAN left them after a search in PBEsol, and corrected for its size", "program": "VASP 6.6.1, with our DFT code for the band gap and the permittivities, and pydefect 0.10.1 for the correction", "known_error": "Hydrogen's levels were 0.09 eV from measured ones on average in eight semiconductors."}, "notes": ["VASP then ran HSE06 on three of the defect's structures and on the perfect cell, with the atoms held. Those are the states that were stable in r²SCAN or might become so, and the hybrid hasn't tested any other charge. The valence-band top is the perfect cell's highest level, moved by r²SCAN's step from its k-point to the true top, and the gap of 1.3 eV is HSE06's by our DFT code. These values leave out spin–orbit coupling, which hardly changes the ground state's gap.", "Only its likeliest places were calculated, so a lower one may have been missed. Only the nearest neighbours are listed, so longer bonds may be left out.", "The remaining notes are on the crystal's structure and ground state.", "r²SCAN puts Cu's and Ag's filled d levels too high, so such a compound's gap is typically 0.6 to 1.1 eV too narrow, and can close."], "caution": "Some of these results are doubtful; see the notes after them.", "values": {"host_band_gap_eV": 1.32, "stable_charges": [1, -1], "transition_levels": [{"charges": "+1/-1", "above_valence_band_eV": 1.14, "below_conduction_band_eV": 0.18}]}, "structure": {"cell": {"a": 7.92, "b": 7.962, "c": 10.574}, "sites": [["Cu", "8b", 0.25, 0.25, 0], ["Hg", "4a", 0, 0, 0.2376], ["Si", "4a", 0, 0, 0.7272], ["Se", "8c", 0, 0.2195, 0.8681], ["S", "8d", 0.2167, 0, 0.6043]], "relaxed_in": "r²SCAN", "starting_structure": "a calculated one from the Open Quantum Materials Database"}, "ground_state": {"method": "r²SCAN", "program": "our DFT code", "energy_above_hull_meV_per_atom": 23, "magnetic_order": "none"}, "notes_on_the_results": {"notes": ["Charges from +1 to −1 were calculated, in a supercell of 48 atoms whose images lie 10.3 Å apart. There, at one mean-value k-point, away from Γ, VASP relaxed twelve defect structures with PBEsol, and then, with r²SCAN, the best at each charge that the defect held. A relaxation stops, often at its first step in the second functional, once it is predicted to gain under 4 meV more in the first or 8 meV in the second, and that gain is counted. One that runs out of steps may have up to 50 meV left. The size correction (after Kumagai and Oba) uses a static permittivity of 10.9 to 17.2 by axis, from our DFT code's perturbation theory with r²SCAN. That functional gives this crystal a direct gap of only 0.53 eV, so the permittivity is a rough one, from a coarse k-mesh that avoids the points of high symmetry.", "As the Fermi level rises through the gap, the defect's charge goes from +1 to −1. (+1/−1) lies 1.14 eV above the valence-band top and 0.18 eV below the conduction-band bottom. It takes more than one electron at once (negative U), and there the charge 0 lies 0.17 eV higher by a hydrogen-like estimate.", "Counting from the valence-band top, the study from r²SCAN's energies, in the same gap, has (+1/−1) at 1.09 eV.", "At a charge of +1, it has 1 S at 1.39 Å, and one Cu atom has moved 0.8 Å away from it. At a charge of −1, it has 1 Si at 1.47 Å."]}, "run_times": {"this_property": ["Our DFT code, r²SCAN single point (8 atoms, 4×4×4 k-mesh): 5 s on 4 vCPUs (AMD EPYC).", "Our DFT code, HSE06 single point with band energies (8 atoms, 5×5×5 k-mesh, bands at 2 k-points): 83 s on 16 vCPUs (AMD EPYC).", "Our DFT code, r²SCAN single point with band energies (8 atoms, 5×5×5 k-mesh, bands at 4 k-points): 11 s on 4 vCPUs (AMD EPYC).", "Our DFT code, r²SCAN DFPT permittivity and Born charges with their ground state (8 atoms, 4×4×4 k-mesh): 7.1 min on 4 vCPUs (AMD EPYC).", "Our DFT code, r²SCAN DFPT Γ-point phonons with their ground state (8 atoms, 4×4×4 k-mesh): 27 s on 16 vCPUs (AMD EPYC).", "pydefect, finite-size charge corrections, 14 runs: 2 to 4 s each on 4 vCPUs (AMD EPYC), summing to 33 s.", "Its runs, timed or not, include those on the perfect crystal, and the semilocal search for the defect's structures."]}}